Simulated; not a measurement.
{"stack_from_the_bottom_up": "Ru(0001) | 4 atomic planes of Rh(111) | Ru(0001)", "subject": "The electrical resistance and the adhesion of a thin crystalline layer between two conductors, as at the floor of a via in a chip's wiring.", "series": ["Conductors on both sides of 4 atomic planes of Rh(111) (what changes is the conductor, and with it the match of the lattices)", "Liners between two crystals of Ru(0001) (what changes is the liner, which is one sheet, a film of about 1 nm, or a few such films)"], "method": {"structure": "Plane-wave PAW r²SCAN in our DFT code, at 0 K, with a smooth cutoff centred on 450 eV and no spin–orbit coupling. The slab has 56 atoms and 25 Å², with vacuum beyond it and a dipole correction. Its crystals share one plane lattice, at which each bulk was relaxed along the normal. Each lead's outer planes keep that bulk's spacing, and the upper ones move as one block. The rest was relaxed with 28 k-points in the plane and 0.2 eV of Gaussian smearing, without spin.", "search": "The learned potentials PET-MAD-XS and PET-MAD proposed forms, in 360 relaxations and short anneals. Those varied each crystal's translation and twin, and the number of each lead's atoms at its face (by whole formula units), which come from or go to its bulk. 2 of 2 independent searches ended within 0.01 J/m² of PET-MAD's lowest. r²SCAN relaxed 6 forms, and the lowest that kept both leads' crystals whole is given, whose start PET-MAD had put 0.05 J/m² over its own. The faces, their terminations and orientation, and the repeat were chosen, and not searched. The interfaces were kept sharp, so mixing and reaction weren't tried.", "resistance": "Landauer transmission at zero bias between two semi-infinite perfect crystals, from plane-wave PAW DFT in our DFT code, in r²SCAN, PBEsol and LAK (the meta-GGA of Lebeda, Aschebrock and Kümmel), all on one structure. The junction's potential comes from a slab of 100 atoms, with about 15 Å or more of each crystal, k-points that span 38 Å or more, a Gaussian smearing of 0.1 eV and no search for lower electronic states. Each crystal's potential comes from a bulk run of its own. The plane waves fade out smoothly around 450 eV in r²SCAN, 360 eV in PBEsol and 570 eV in LAK. The conductance per area, G, is averaged over the electrons' energies at 300 K, with the atoms at rest, and is summed over 1,578 inequivalent k-points in r²SCAN, which the program refined. With G₁ and G₂ the perfect crystals' ballistic conductances, the specific resistance is 1/G − (1/G₁ + 1/G₂)/2, a formula that takes the arriving electrons' directions to be randomised. 1 fΩ m² is 10⁻¹⁵ Ω m².", "adhesion": "The work of adhesion parts two materials. A bare lead is left with a perfect, pure face, for which any atoms come from or go to its bulk, and a film stays on its other side. The stack has the same layers from both ends, so only its upper side was parted. Each half keeps the stack's plane lattice, and was shaken and relaxed by r²SCAN, with no search for reconstructions. The energies are single points with 66 k-points and 0.15 eV of smearing, extrapolated to none, each with a search for lower electronic states, which tries other magnetic orders in r²SCAN only. PBEsol and RPBE use r²SCAN's structures, scaled evenly to their own mean volume of the two leads."}, "checks_and_errors": {"resistance": "This method missed its lab check. On sharp joins of 27 pairs of elemental metals, the main method differed from the resistances measured in cold, mostly sputtered multilayers by a factor of 1.8 on average, with 16 too high, and several off by over threefold. A magnet counted by a quarter of the sum of its two spins' resistances. Without the 4 pairs that mix most in those samples the mean factor was 1.6. Where two pairs' measurements differ by over 75%, it ordered them rightly 83% of the time. Through a layer of h-BN it was many orders of magnitude under the one measurement, whose transferred sheet may not have been in clean contact. We found no usable measurement for a conducting liner, a residue or a compound's join. As a second code, SIESTA with TBtrans repeated 88 of our smaller junctions in PBEsol, on the same structures and by the same formula. Of those, 53 had a liner or residue, and 81 were drawn at random. It gave no result on 2 more. It hadn't finished 2 more. Our DFT code's whole resistance differed from SIESTA's by a median 1.9%, and by at most 17%.", "adhesion": "Works of adhesion missed our lab check, on 12 similar pairs, nearly all with Cu. Clean cells at 0 K differed from the measurements, most of which were made hot, by 99% of their size on average (10 too high).", "our_tests_of_these_stacks": "In 12 stacks, longer leads with refined k-points moved the resistance by under 4%, but by 9% through graphene. In eight, denser k-points moved the work by under 1%. Relaxing 4 Å more of each lead moved the work by up to 3%, and the resistance by up to 4% in six joins and by 5, 9 and 21% through three crystalline films. In 11 such stacks drawn at random, a search of twice the effort from another seed found a form over 0.01 J/m² lower once, by 0.08 J/m². The match matters more: Mo(001) | TiN(001) | Mo(001) had about three times the resistance and twice the adhesion with Mo[100] along TiN[110], atom for atom, as with their cube axes aligned, at 8:9 cells.", "limits": "The film has no vacancies or grain boundaries, and its atoms are at rest, so it lacks a real film's own resistivity, and its resistance needn't rise with its thickness. A real liner is often amorphous, off its formula or oxidised. A small repeat has no widely spaced misfit dislocations, and fixes the crystals' orientation and strain."}, "layers_in_r²SCAN": {"lower Ru": {"crystal": "hcp", "surface_cells": 4, "principal_strains_in_the_plane_percent": [-0.2, -0.2], "strain_along_the_normal_percent": 0.1}, "Rh": {"crystal": "fcc", "surface_cells": 4, "principal_strains_in_the_plane_percent": [0.4, 0.4], "height_from_its_lowest_atom_to_its_highest_A": 6.64, "mean_and_largest_distance_of_an_atom_from_its_crystal's_site_A": [0.02, 0.04], "least_angle_between_its_closest_rows_and_those_of_the_crystal_below_deg": 0}, "upper Ru": {"crystal": "hcp", "surface_cells": 4, "principal_strains_in_the_plane_percent": [-0.2, -0.2], "strain_along_the_normal_percent": 0.1, "least_angle_between_its_closest_rows_and_those_of_the_crystal_below_deg": 0}, "atoms_added_to_the_lower_and_the_upper_lead's_perfect_face": [0, 0]}, "resistance": {"by_method": {"r²SCAN": {"specific_resistance_fOhm_m2": 0.289, "conductance_per_fOhm_m2": 1.133, "perfect_crystal's_ballistic_conductance_per_fOhm_m2": 1.68, "percent_of_channels_reflected": 32.7, "program's_estimate_of_the_k_sum's_error_in_the_conductance_percent": 0.6}, "PBEsol": {"specific_resistance_fOhm_m2": 0.282, "conductance_per_fOhm_m2": 1.138, "perfect_crystal's_ballistic_conductance_per_fOhm_m2": 1.68, "percent_of_channels_reflected": 32.1, "program's_estimate_of_the_k_sum's_error_in_the_conductance_percent": 0.6}, "LAK": {"specific_resistance_fOhm_m2": 0.294, "conductance_per_fOhm_m2": 1.121, "perfect_crystal's_ballistic_conductance_per_fOhm_m2": 1.67, "percent_of_channels_reflected": 32.9, "change_in_the_resistance_on_every_other_k_point_percent": 4.8}}, "range_across_methods_as_percent_of_their_mean": 4.2, "what_it_adds_to_a_via_of_10_by_10_nm_in_r²SCAN_ohm": 2.89}, "adhesion": {"Rh | upper Ru": {"work_of_adhesion_J_m2": {"r²SCAN": 5.12, "PBEsol": 5.5, "RPBE": 4.24}, "work_functions_of_the_parted_faces_in_r²SCAN_eV": {"lower half": 5.13, "upper half": 4.97}}}, "other_low_forms": [{"r²SCAN_energy_over_the_given_form_J_m2": 0.024, "r²SCAN_specific_resistance_fOhm_m2": 0.378}], "with_copper_for_comparison": {"Cu(111) | 4 atomic planes of Rh(111) | Cu(111)": {"specific_resistance_fOhm_m2": {"r²SCAN": 0.265, "PBEsol": 0.264, "LAK": 0.257}, "work_of_adhesion_J_m2": {"r²SCAN": 3.64, "PBEsol": 3.87, "RPBE": 2.79}}}, "bonds_and_charges_in_r²SCAN": {"lower Ru | Rh": {"spacing_of_the_two_first_layers_A": 2.16, "their_ranges_of_heights_A": [0.0, 0.0], "pairs_of_the_two_materials": {"Ru-Rh": {"shortest_A": 2.66, "within_3.44_A": {"per_nm2": 47.6, "mean_A": 2.66}}}, "atoms_at_the_interface": {"lower Ru": {"Ru": {"atoms": 4, "mean_bader_charge_e": 0.06}}, "Rh": {"Rh": {"atoms": 4, "mean_bader_charge_e": -0.06}}}}, "Rh | upper Ru": {"spacing_of_the_two_first_layers_A": 2.16, "their_ranges_of_heights_A": [0.0, 0.0], "pairs_of_the_two_materials": {"Rh-Ru": {"shortest_A": 2.66, "within_3.44_A": {"per_nm2": 47.6, "mean_A": 2.66}}}, "atoms_at_the_interface": {"Rh": {"Rh": {"atoms": 4, "mean_bader_charge_e": -0.06}}, "upper Ru": {"Ru": {"atoms": 4, "mean_bader_charge_e": 0.07}}}}, "the leads' deeper relaxed planes": {"lower Ru": {"Ru": {"atoms": 8, "mean_bader_charge_e": 0.01}}, "upper Ru": {"Ru": {"atoms": 8, "mean_bader_charge_e": 0.01}}}, "net_bader_charge_e_per_nm2": {"lower Ru": 1.2, "Rh": -2.4, "upper Ru": 1.2}}, "notes": ["r²SCAN found moments of up to 0.3 μB in the lower half, counting the slab's far faces. The other methods' single points lost them, so those moments may be an artefact of r²SCAN."], "structure": {"about": "The relaxed slab. Its first 8 atoms and its next 8 are perfect crystal, which the lower and the upper lead continue.", "cell_A": [[5.3973, 0.0, 0.0], [-2.6986, 4.6742, 0.0], [0.0, 0.0, 42.0]], "atoms_A": [["Ru", 0.0, 0.0, 8.633], ["Ru", -1.349, 2.337, 8.633], ["Ru", 2.699, 0.0, 8.633], ["Ru", 1.349, 2.337, 8.633], ["Ru", -1.349, 3.895, 6.5], ["Ru", 0.0, 1.558, 6.5], ["Ru", 1.349, 3.895, 6.5], ["Ru", 2.699, 1.558, 6.5], ["Ru", -2.694, 4.669, 32.351], ["Ru", -1.345, 2.332, 32.351], ["Ru", 0.005, 4.669, 32.351], ["Ru", 1.354, 2.332, 32.351], ["Ru", 4.053, 0.774, 34.484], ["Ru", 2.703, 3.111, 34.484], ["Ru", 1.354, 0.774, 34.484], ["Ru", 0.005, 3.111, 34.484], ["Ru", -1.348, 3.896, 15.014], ["Ru", 0.001, 1.559, 15.014], ["Ru", 1.35, 3.896, 15.014], ["Ru", 2.7, 1.559, 15.014], ["Ru", 0.001, 0.001, 12.909], ["Ru", -1.348, 2.338, 12.909], ["Ru", 2.699, 0.001, 12.909], ["Ru", 1.35, 2.338, 12.909], ["Ru", -1.349, 3.898, 10.763], ["Ru", 0.0, 1.56, 10.763], ["Ru", 1.35, 3.898, 10.763], ["Ru", 2.699, 1.56, 10.763], ["Rh", 0.001, 0.0, 17.173], ["Rh", 2.7, 0.0, 17.173], ["Rh", 1.35, 2.337, 17.173], ["Rh", -1.348, 2.337, 17.173], ["Rh", 1.35, 0.775, 19.4], ["Rh", 4.049, 0.775, 19.4], ["Rh", 2.7, 3.112, 19.4], ["Rh", 0.001, 3.112, 19.4], ["Rh", 2.703, 1.556, 21.584], ["Rh", 0.004, 1.556, 21.584], ["Rh", -1.345, 3.893, 21.584], ["Rh", 1.353, 3.893, 21.584], ["Rh", -1.346, 2.331, 23.812], ["Rh", 1.353, 2.331, 23.812], ["Rh", 0.004, 4.668, 23.812], ["Rh", -2.695, 4.668, 23.812], ["Ru", 4.052, 0.773, 25.971], ["Ru", 2.702, 3.11, 25.971], ["Ru", 1.353, 0.773, 25.971], ["Ru", 0.004, 3.11, 25.971], ["Ru", -2.695, 4.668, 28.076], ["Ru", -1.345, 2.331, 28.076], ["Ru", 0.004, 4.668, 28.076], ["Ru", 1.353, 2.331, 28.076], ["Ru", 4.052, 0.771, 30.222], ["Ru", 2.703, 3.109, 30.222], ["Ru", 1.354, 0.771, 30.222], ["Ru", 0.004, 3.109, 30.222]]}, "run_times": ["r²SCAN relaxation of a bulk crystal, in our DFT code, 2 runs (1 to 2 atoms): 4 to 7 s each on 8 vCPUs (AMD EPYC).", "r²SCAN relaxation of the bulk crystals on their common plane lattice, in our DFT code (1 atoms): 15 s on 16 vCPUs (Intel Xeon 6975P-C).", "search for the stack's forms with the learned potentials PET-MAD-XS and PET-MAD, 2 runs (56 atoms): 181 to 207 s each on 16 vCPUs (AMD EPYC).", "r²SCAN relaxation of the stack, in our DFT code, 6 runs (56 atoms): 226 to 601 s each on 16 vCPUs (Intel Xeon).", "r²SCAN single point, in our DFT code, 4 runs (20 to 56 atoms): 627 to 995 s each on 16 vCPUs (AMD EPYC, Intel Xeon).", "r²SCAN relaxation of one of the parted halves, in our DFT code, 2 runs (20 to 36 atoms): 24 to 96 s each on 16 vCPUs (AMD EPYC, Intel Xeon).", "PBEsol relaxation of a bulk crystal, in our DFT code (2 atoms): 10 s on 8 vCPUs (AMD EPYC).", "PBEsol single point, in our DFT code, 3 runs (20 to 56 atoms): 190 to 944 s each on 16 vCPUs (Intel Xeon).", "RPBE relaxation of a bulk crystal, in our DFT code (2 atoms): 7 s on 8 vCPUs (AMD EPYC).", "RPBE single point, in our DFT code, 3 runs (20 to 56 atoms): 178 to 475 s each on 16 vCPUs (AMD EPYC, Intel Xeon).", "r²SCAN transmission in our DFT code, 4 runs (100 atoms): 868 to 3,629 s each on 32 vCPUs (AMD EPYC 9755, Intel Xeon).", "PBEsol transmission in our DFT code, 2 runs (100 atoms): 360 to 3,224 s each on 32 vCPUs (AMD EPYC, Intel Xeon).", "LAK transmission in our DFT code (100 atoms): 897 s on 32 vCPUs (Intel Xeon)."]}